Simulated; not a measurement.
{"formula": "La2Pd4Au2Ge", "space_group": "I4/mmm", "property": "relaxed structure and formation energy", "method": {"name": "r²SCAN", "program": "dft", "known_error": "On alloys and other crystals with few anions or none in our tests, it missed measured formation enthalpies by 0.05 eV per atom and volumes by 1.5% on average. Its competing phases and elements may have used any of our builds. Put on one zero, their energies agreed within 0.13 meV per atom in nine of ten, but about one magnetic run in fifty ended in another state."}, "notes": ["A learned potential took the relaxation's first steps, and DFT finished it. No distortion of lower symmetry was looked for, except any that an order of spins or orbitals brings, so the crystal may be unstable against one.", "The values with spin–orbit coupling rest on a further run, with no atom moved. All the others leave it out.", "The hull is built from a list of measured and predicted phases of these elements, in the same method. Most of those were relaxed by a learned potential and then loosely by DFT, which in a few left the potential's cell as it was.", "In our tests the cohesive energies of 22 transition metals missed by 0.4 eV per atom on average, and a compound carries its elements' errors in proportion.", "The states at the Fermi level are averaged over about 0.1 eV.", "The formation energy is relative to double hcp La, fcc Pd (ferromagnetic in r²SCAN, unlike the real metal; the moments lower that metal by about 10 meV per Pd atom), fcc Au and diamond Ge.", "Our list of phases has no other structure of this formula, so none was compared."], "structure": {"cell": {"a": 6.298, "c": 9.225}, "sites": [["La", "4d", 0, 0.5, 0.25], ["Pd", "8h", 0.2749, 0.2749, 0], ["Au", "4e", 0, 0, 0.2846], ["Ge", "2a", 0, 0, 0]], "relaxed_in": "r²SCAN", "before_relaxation": {"source": "a calculated one from the Alexandria database", "space_group": "I4/mmm", "cell": {"a": 6.336, "c": 9.289}, "sites": [["La", "4d", 0, 0.5, 0.25], ["Pd", "8h", 0.2746, 0.2746, 0], ["Au", "4e", 0, 0, 0.2829], ["Ge", "2a", 0, 0, 0]]}}, "values": {"formation_energy_eV_per_atom": -0.724, "energy_above_hull_meV_per_atom": 108, "cohesive_energy_eV_per_atom": 4.61, "band_gap_eV": 0.0, "states_at_fermi_level_per_eV_per_atom": 0.39, "unenhanced_sommerfeld_coefficient_mJ_per_K2_per_mol_of_atoms": 0.92, "density_g_per_cm3": 10.62, "volume_Å3_per_atom": 20.33, "magnetic_order": "none", "formation_energy_with_spin_orbit_eV_per_atom": -0.725, "band_gap_with_spin_orbit_eV": 0.0, "states_at_fermi_level_with_spin_orbit_per_eV_per_atom": 0.4, "dimensions_of_bonding": 3, "is_polar": false, "nearest_neighbours_Å": {"Pd–Ge": 2.45, "Au–Ge": 2.63, "La–Au": 3.17}, "neighbours": {"La": "4 Au at 3.17 Å and 8 Pd at 3.21 Å [cuboctahedron]", "Pd": "1 Ge at 2.45 Å, 2 Au at 2.82 Å, 2 Pd at 2.84 Å and 4 La at 3.21 Å", "Au": "1 Ge at 2.63 Å, 4 Pd at 2.82 Å and 4 La at 3.17 Å", "Ge": "4 Pd at 2.45 Å and 2 Au at 2.63 Å"}, "shortest_distances_of_other_pairs_Å": {"La–Ge": 3.9, "Au–Au": 3.97}, "lowest_mixture_of_other_formulas": [{"formula": "LaPdAu2", "space_group": "Cmcm", "share_of_atoms": 0.444, "formation_energy_eV_per_atom": -0.814, "structure_is_from": "Alexandria"}, {"formula": "LaPd3Ge2", "space_group": "C2/m", "share_of_atoms": 0.286, "formation_energy_eV_per_atom": -0.835, "structure_is_from": "Alexandria"}, {"formula": "La4Pd12Ge", "space_group": "Im-3m", "share_of_atoms": 0.27, "formation_energy_eV_per_atom": -0.857, "structure_is_by_analogy": true}], "energy_above_that_mixture_meV_per_atom": 108}, "notes_on_the_results": {"notes": ["No lower state came from starting with parallel or opposed spins."]}, "run_times": {"relaxation_and_ground_state": ["The learned potential PET-MAD, first guess at the structure, which DFT may not use (9 atoms): 13 s on 4 vCPUs (Intel Xeon).", "r²SCAN single point, 10 runs: from 8 s (9 atoms, 200 k-points, spin-polarised, light settings) to 52 s (18 atoms, 100 k-points, spin-polarised, light settings) on 4 vCPUs, summing to 4.0 min.", "r²SCAN single point, 2 runs (18 atoms, 108 k-points, spin-polarised, light settings): 10 to 14 s each on 16 vCPUs (AMD EPYC).", "r²SCAN relaxation (9 atoms, 200 k-points, 6 steps): 37 s on 4 vCPUs (Intel Xeon).", "r²SCAN relaxation (9 atoms, 8×8×8 k-mesh, 5 steps): 15 s on 16 vCPUs (Intel Xeon).", "r²SCAN single point with band energies (9 atoms, 245 k-points, bands at 114 k-points): 25 s on 4 vCPUs (Intel Xeon).", "r²SCAN single point with density of states (9 atoms, 5×5×5 k-mesh, 10×10×10 k-mesh for the density of states): 19 s on 4 vCPUs (Intel Xeon).", "r²SCAN+SOC single point with density of states (9 atoms, 5×5×5 k-mesh, 10×10×10 k-mesh for the density of states): 30 s on 16 vCPUs (Intel Xeon).", "Together these used 41 vCPU-minutes."]}}